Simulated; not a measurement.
{"formula": "BaCu2SnSe4", "space_group": "Ama2", "property": "phonon spectrum", "method": {"name": "harmonic phonons by finite displacements in r²SCAN+rVV10", "program": "The DFT code for the forces and phonopy 4.13 for the interpolation, with our own scripts for the force constants and sums", "known_error": "In our tests of r²SCAN on insulators without moments, the highest optical frequency at Γ, without any longitudinal shift, was typically 1.3% from the measured one (91 crystals) and the entropy at 298 K 1.2% (62), with nine in ten within about 6 and 4%, but one soft polar mode was 30% too low."}, "notes": ["The force constants are from frozen waves at 6 distinct wavevectors, on a superlattice that is at least 13 Å across.", "The LO–TO splitting is from Born charges and ε∞ found by perturbation theory with r²SCAN.", "The optical frequencies at Γ are without the shift of the longitudinal modes.", "The sums over the modes are given whether or not the crystal survives to each temperature, and leave out anharmonicity and thermal expansion.", "An instability between the calculated wavevectors could be missed, as could a weak one to a uniform strain.", "The Debye temperature is that of a Debye spectrum with the same mean frequency, and can lie far from the usual one, which rests on the sound waves.", "The dispersion's lines are in the reciprocal axes of the conventional cell, and run from Γ up to the wave that doubles the primitive cell. A point with * is interpolated, which is least sure for the lowest branches, and can make a real mode imaginary. At ζ = 0 the longitudinal modes have their shift for that direction.", "Wavevectors q are in the reciprocal axes of the conventional cell. After ≡ comes the shortest equivalent one.", "The values leave out spin–orbit coupling.", "The remaining notes are on the crystal's structure and ground state.", "r²SCAN+rVV10 puts Cu's and Ag's filled d levels too high, so such a compound's gap is typically 0.6 to 1.1 eV too narrow, and can close."], "structure": {"cell": {"a": 11.031, "b": 11.232, "c": 6.745}, "sites": [["Ba", "4a", 0, 0, 0], ["Cu", "8c", 0.1297, 0.2201, 0.404], ["Sn", "4b", 0.25, 0.3514, 0.9044], ["Se", "4b", 0.25, 0.062, 0.253], ["Se", "4b", 0.25, 0.3901, 0.2763], ["Se", "8c", 0.0693, 0.2443, 0.7461]], "relaxed_in": "r²SCAN+rVV10", "starting_structure": "a measured one from the Crystallography Open Database"}, "values": {"has_imaginary_modes": false, "highest_frequency_cm-1": 248, "optical_frequencies_at_gamma_cm-1": [50, 51, 52, 52, 56, 57, 64, 72, 72, 82, 83, 84, 84, 87, 93, 93, 94, 103, 106, 112, 116, 119, 124, 128, 129, 136, 140, 152, 153, 156, 160, 161, 175, 178, 180, 187, 193, 194, 202, 225, 225, 227, 233, 241, 241], "highest_longitudinal_frequency_at_gamma_cm-1": 248, "frequencies_at_zone_boundary_cm-1": {"q = (1/2, 0, 0)": [27, 27, 32, 32, 51, 51, 58, 58, 60, 60, 71, 71, 77, 77, 81, 81, 86, 86, 92, 92, 106, 106, 113, 113, 125, 125, 133, 133, 139, 139, 154, 154, 161, 161, 167, 167, 178, 178, 191, 191, 200, 200, 225, 225, 234, 234, 241, 241], "q = (0, 1/2, 1/2)": [35, 43, 49, 50, 51, 53, 57, 59, 62, 67, 71, 75, 77, 79, 82, 86, 88, 91, 92, 97, 102, 109, 112, 116, 123, 124, 125, 131, 136, 137, 151, 154, 155, 159, 163, 173, 180, 185, 186, 193, 197, 207, 225, 228, 228, 229, 242, 244], "q = (0, 0, 1) ≡ (0, 1, 0)": [38, 46, 52, 55, 55, 56, 58, 58, 62, 67, 70, 76, 76, 80, 82, 89, 89, 90, 96, 100, 103, 109, 110, 111, 123, 125, 127, 131, 136, 140, 150, 152, 152, 156, 168, 172, 180, 185, 186, 193, 194, 205, 225, 225, 232, 232, 243, 243], "q = (1/2, 1/2, 1/2)": [41, 43, 46, 50, 56, 57, 58, 60, 63, 63, 71, 71, 74, 76, 82, 82, 89, 90, 98, 100, 102, 105, 106, 118, 122, 127, 131, 132, 134, 136, 151, 154, 155, 160, 164, 172, 180, 183, 191, 191, 199, 204, 224, 225, 230, 232, 242, 244], "q = (1/2, 0, 1) ≡ (1/2, 1, 0)": [46, 46, 49, 49, 58, 58, 59, 59, 64, 64, 70, 70, 80, 80, 84, 84, 92, 92, 98, 98, 104, 104, 110, 110, 123, 123, 133, 133, 136, 136, 150, 150, 155, 155, 171, 171, 183, 183, 187, 187, 202, 202, 223, 223, 234, 234, 242, 242]}, "dispersion_cm-1": {"(ζ, 0, 0)": {"ζ = 0": [0, 0, 0, 50, 51, 53, 53, 56, 57, 64, 72, 73, 81, 83, 84, 84, 87, 93, 93, 94, 103, 106, 115, 116, 119, 124, 129, 129, 140, 140, 153, 156, 159, 160, 161, 175, 178, 180, 187, 194, 197, 202, 225, 227, 233, 234, 241, 241], "ζ = 1/4*": [15, 15, 29, 42, 43, 52, 55, 57, 61, 64, 72, 75, 78, 81, 82, 84, 84, 89, 90, 95, 104, 105, 114, 115, 121, 126, 130, 131, 139, 140, 153, 157, 160, 160, 161, 173, 177, 179, 188, 193, 198, 202, 225, 227, 234, 234, 241, 241], "ζ = 1/2": [27, 27, 32, 32, 51, 51, 58, 58, 60, 60, 71, 71, 77, 77, 81, 81, 86, 86, 92, 92, 106, 106, 113, 113, 125, 125, 133, 133, 139, 139, 154, 154, 161, 161, 167, 167, 178, 178, 191, 191, 200, 200, 225, 225, 234, 234, 241, 241]}, "(0, ζ, 0)": {"ζ = 0": [0, 0, 0, 50, 51, 53, 53, 56, 57, 64, 72, 72, 81, 83, 84, 84, 87, 93, 93, 94, 104, 106, 112, 119, 124, 125, 128, 129, 136, 149, 152, 153, 157, 160, 163, 175, 178, 180, 187, 193, 194, 206, 225, 225, 233, 233, 241, 244], "ζ = 1/2*": [26, 29, 42, 49, 52, 54, 55, 59, 65, 68, 69, 71, 73, 80, 84, 85, 86, 90, 96, 101, 102, 109, 110, 118, 122, 126, 126, 130, 135, 145, 151, 152, 154, 160, 165, 174, 180, 180, 188, 193, 194, 205, 225, 225, 233, 233, 242, 243], "ζ = 1": [38, 46, 52, 55, 55, 56, 58, 58, 62, 67, 70, 76, 76, 80, 82, 89, 89, 90, 96, 100, 103, 109, 110, 111, 123, 125, 127, 131, 136, 140, 150, 152, 152, 156, 168, 172, 180, 185, 186, 193, 194, 205, 225, 225, 232, 232, 243, 243]}, "(0, 0, ζ)": {"ζ = 0": [0, 0, 0, 50, 51, 53, 53, 56, 58, 64, 72, 72, 82, 83, 84, 84, 87, 93, 93, 94, 103, 110, 112, 116, 119, 124, 128, 129, 136, 140, 152, 153, 156, 160, 161, 175, 179, 180, 187, 193, 201, 202, 225, 225, 227, 233, 241, 248], "ζ = 1/2*": [39, 41, 49, 50, 52, 56, 57, 57, 69, 70, 71, 72, 72, 78, 81, 84, 88, 88, 91, 102, 104, 107, 111, 114, 124, 125, 127, 132, 133, 137, 152, 153, 156, 157, 167, 170, 180, 185, 186, 192, 198, 206, 225, 228, 228, 229, 243, 244], "ζ = 1": [38, 46, 52, 55, 55, 56, 58, 58, 62, 67, 70, 76, 76, 80, 82, 89, 89, 90, 96, 100, 103, 109, 110, 111, 123, 125, 127, 131, 136, 140, 150, 152, 152, 156, 168, 172, 180, 185, 186, 193, 194, 205, 225, 225, 232, 232, 243, 243]}}, "density_of_states": {"bin_width_cm-1": 20, "percent_of_modes": [0, 3, 13, 14, 12, 9, 12, 8, 6, 9, 2, 8, 4]}, "mean_frequency_cm-1": 126, "mean_frequency_by_element_cm-1": {"Ba": 83, "Cu": 112, "Sn": 141, "Se": 141}, "debye_temperature_of_the_mean_frequency_K": 243, "widest_gap_cm-1": 16, "branch_groups": [{"branches": 42, "range_cm-1": [0, 207], "kinetic_energy_percent": {"Se": 49, "Cu": 28, "Ba": 14}}, {"branches": 4, "range_cm-1": [223, 235], "kinetic_energy_percent": {"Se": 63, "Sn": 33}}, {"branches": 2, "range_cm-1": [241, 248], "kinetic_energy_percent": {"Se": 54, "Sn": 45}}], "zero_point_energy_meV_per_atom": 23.5, "vibrational_free_energy_meV_per_atom": {"50 K": 22, "100 K": 16, "200 K": -10, "298 K": -47, "600 K": -205, "1000 K": -474}, "vibrational_entropy_J_per_K_mol_atoms": {"50 K": 6.6, "100 K": 16.9, "200 K": 31.6, "298 K": 41.0, "600 K": 58.1, "1000 K": 70.8}, "isochoric_heat_capacity_J_per_K_mol_atoms": {"50 K": 10.9, "100 K": 18.7, "200 K": 23.0, "298 K": 24.0, "600 K": 24.7, "1000 K": 24.9}, "isochoric_specific_heat_at_298_K_J_per_g_K": 0.275, "mean_on_site_force_constant_N_per_m": {"Ba": 63, "Cu": 56, "Sn": 183, "Se": 109}, "rms_displacement_along_one_axis_at_298_K_Å": {"Ba": 0.114, "Cu": 0.135, "Sn": 0.104, "Se": 0.108}, "rms_displacement_along_one_axis_at_0_K_Å": {"Ba": 0.042, "Cu": 0.054, "Sn": 0.039, "Se": 0.044}, "rms_displacement_by_axis_at_298_K_Å": {"Ba": {"a": 0.11, "b": 0.104, "c": 0.126}, "Cu": {"a": 0.13, "b": 0.142, "c": 0.134}, "Sn": {"a": 0.099, "b": 0.112, "c": 0.099}, "Se": {"a": 0.103, "b": 0.114, "c": 0.106}}}, "measured": ["Measured: Debye temperature 210 K (polycrystal, calorimetric, Cp/T against T^2).", "Measured: Debye temperature 219.4 K (polycrystal, calorimetric, T^3 term of low-temperature heat capacity)."], "ground_state": {"method": "r²SCAN+rVV10", "program": "dft", "energy_above_hull_meV_per_atom": 4, "magnetic_order": "none"}, "notes_on_the_results": {"notes": ["The zone's boundary is listed only where a wave doubles the cell. The softest mode there has 43% of its kinetic energy on Se, 25% on Ba, 18% on Cu and 13% on Sn."]}, "run_times": {"this_property": ["r²SCAN+rVV10 single point, 118 runs: from 22 s (16 atoms, 128 k-points) to 1.8 min (32 atoms, 64 k-points) on 16 vCPUs (AMD EPYC), summing to 2.1 h.", "r²SCAN DFPT permittivity and Born charges with their ground state (16 atoms, 75 k-points, 144-point k-mesh for the density and further k-points of its own for the field's response): 19 min on 4 vCPUs (Intel Xeon 6975P-C).", "phonopy, phonon spectrum and thermal properties from given force constants (16 atoms): 4 s on 4 vCPUs (Intel Xeon).", "phonopy, phonon density of states from given force constants (16 atoms): 2 s on 4 vCPUs (Intel Xeon).", "phonopy, phonon dispersion from given force constants (16 atoms): 2 s on 4 vCPUs (Intel Xeon).", "Together these used 35 vCPU-hours."]}}